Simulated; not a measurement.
{"formula": "Sr2Zn2Al", "space_group": "Immm", "property": "electric field gradients and quadrupole couplings", "method": {"name": "r²SCAN", "program": "dft", "known_error": "In our tests on 74 crystals, 83 quadrupole couplings of various elements lay typically 10% from the measured ones, and within 25% four times in five, though small ones can be far off."}, "notes": ["The gradients are for atoms at rest. Vzz is the tensor's principal value of largest size. A coupling is the size of eQVzz/h, for the isotope's tabulated quadrupole moment Q (Stone, IAEA, INDC(NDS)-0833, 2021)."], "caution": "Some of these results are doubtful; see the notes after them.", "structure": {"cell": {"a": 4.511, "b": 5.839, "c": 10.051}, "sites": [["Sr", "4i", 0, 0, 0.3109], ["Zn", "4g", 0, 0.2374, 0], ["Al", "2b", 0, 0.5, 0.5]], "relaxed_in": "r²SCAN", "starting_structure": "a calculated one from the Alexandria database"}, "values": {"sites": {"Sr": {"Vzz_1e21_V_per_m2": 2.14, "asymmetry": 0.93, "isotope": "87Sr", "quadrupole_coupling_size_MHz": 15.7, "highest_NQR_line_MHz": 2.43}, "Zn": {"Vzz_1e21_V_per_m2": -3.93, "asymmetry": 0.59, "isotope": "67Zn", "quadrupole_coupling_size_MHz": 11.6, "highest_NQR_line_MHz": 3.28}, "Al": {"Vzz_1e21_V_per_m2": 1.55, "asymmetry": 0.12, "Vzz_axis": "along c", "isotope": "27Al", "quadrupole_coupling_size_MHz": 5.49, "highest_NQR_line_MHz": 1.64}}}, "ground_state": {"method": "r²SCAN", "program": "dft", "energy_above_hull_meV_per_atom": 0, "magnetic_order": "none"}, "notes_on_the_results": {"notes": ["At Al, a coarser mesh of k-points changes the gradient by 6%.", "By Löwdin's projections, Al's p orbital along the axis of Vzz holds 0.99 electrons, and the two across it 1.05 each on average. These counts move charge from anions to cations, so they compare only between sites with like neighbours, and to about 0.03 electron. In our tests an imbalance of under 0.2 electron followed the gradient poorly.", "At Sr and Zn, a coarser mesh of k-points may change the gradient by up to a quarter, or by 0.04 × 10²¹ V/m² where it is small.", "Where the asymmetry is near 1, Vzz's sign and axis say little."]}, "run_times": {"this_property": ["r²SCAN single point with electric field gradients (5 atoms, 3,072 k-points): 11 s on 16 vCPUs (AMD EPYC).", "r²SCAN single point with electric field gradients (5 atoms, 1,568 k-points): 21 s on 4 vCPUs (AMD EPYC).", "r²SCAN single point (5 atoms, 768 k-points): 15 s on 4 vCPUs (AMD EPYC).", "Together these used 5.3 vCPU-minutes."]}}